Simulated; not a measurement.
{"formula": "C26H16N4O4", "space_group": "P-1", "property": "band gap", "method": {"name": "HSE06, without phonons or spin–orbit coupling, but for the values that name the coupling", "program": "dft", "known_error": ""}, "notes": ["Coordinates of k are in the reciprocal axes of the conventional cell."], "values": {"band_gap_eV": 2.41, "gap_type": "direct", "valence_top_at": "zone-boundary point k = (0.5, 0.5, 0)", "conduction_bottom_at": "zone-boundary point k = (0.5, 0.5, 0)", "least_direct_gap_eV": 2.41, "band_gap_with_spin_orbit_eV": 2.41}, "structure": {"cell": {"a": 5.465, "b": 7.217, "c": 12, "alpha": 76.47, "beta": 87.36, "gamma": 88.74}, "sites": [["C", "2i", 0.0213, 0.0572, 0.0392], ["C", "2i", 0.0914, 0.6643, 0.878], ["C", "2i", 0.0911, 0.3234, 0.3914], ["C", "2i", 0.1316, 0.7677, 0.5761], ["C", "2i", 0.1331, 0.7847, 0.9588], ["C", "2i", 0.1648, 0.4098, 0.2684], ["C", "2i", 0.1721, 0.2648, 0.5912], ["C", "2i", 0.1876, 0.8379, 0.46], ["C", "2i", 0.2176, 0.0111, 0.1131], ["C", "2i", 0.2451, 0.3387, 0.4775], ["C", "2i", 0.27, 0.1341, 0.191], ["C", "2i", 0.3236, 0.742, 0.0329], ["C", "2i", 0.3656, 0.8549, 0.1099], ["H", "2i", 0.0656, 0.5438, 0.2389], ["H", "2i", 0.2589, 0.7872, 0.6391], ["H", "2i", 0.2914, 0.275, 0.6596], ["H", "2i", 0.3581, 0.9124, 0.4318], ["H", "2i", 0.361, 0.4372, 0.2597], ["H", "2i", 0.4217, 0.4059, 0.4557], ["H", "2i", 0.4427, 0.6207, 0.0315], ["H", "2i", 0.5169, 0.822, 0.1667], ["O", "2i", 0.2223, 0.527, 0.8718], ["O", "2i", 0.4476, 0.1106, 0.2508], ["N", "2i", 0.0409, 0.8226, 0.3766], ["N", "2i", 0.1099, 0.2884, 0.1908]], "relaxed_in": "r²SCAN+rVV10", "starting_structure": "a measured one from the Crystallography Open Database"}, "ground_state": {"method": "r²SCAN+rVV10", "program": "dft", "energy_above_hull_meV_per_atom": 211, "band_gap_eV": 1.71, "magnetic_order": "none"}, "notes_on_the_results": {"notes": ["The conduction bands are as low at a point near k = (0.46, −0.27, 0.31), to within 0.01 eV.", "Spin–orbit coupling doesn't change the gap in r²SCAN on this structure, and so is taken not to change HSE06's.", "The remaining notes are on the crystal's structure and ground state.", "Its volume ends 7% smaller than in the measured structure from which it began. The calculation leaves out thermal and zero-point expansion."]}, "run_times": {"this_property": ["HSE06 single point with band energies (50 atoms, 24 k-points, bands at 6 k-points): 34 s on 32 vCPUs (AMD EPYC).", "r²SCAN single point, 2 runs (50 atoms): 7 s (24 k-points) and 17 s (100 k-points) on 16 vCPUs (AMD EPYC).", "r²SCAN single point with band energies, 3 runs (50 atoms, 24 k-points): from 11 s (bands at 33 k-points) to 25 s (bands at 111 k-points) on 16 vCPUs (AMD EPYC), summing to 49 s.", "r²SCAN+SOC single point with band energies (50 atoms, 24 k-points, with a search for the band edges over many further k-points): 32 s on 16 vCPUs (AMD EPYC).", "Together these used 46 vCPU-minutes.", "Of these, the runs added for a study of the band edges with spin–orbit coupling (methods run: r²SCAN, r²SCAN+SOC) used 28 vCPU-minutes.", "A calculation may also rest on runs that weren't added for it."]}}